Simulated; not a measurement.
{"formula": "Sr2Sb2O2Se3", "space_group": "C2/m", "property": "refractive index and optical absorption", "method": {"name": "r²SCAN by independent particles, moved to HSE06's gap, without excitons, local fields, phonons or spin–orbit coupling", "program": "dft", "known_error": "In our tests on 54 crystals with direct gaps over 1.2 eV, it missed the refractive index measured below the gap by 3% on average, while Abbe numbers were about a quarter too high, and absorption near the edge was often only half the measured."}, "notes": ["If p, d or f levels of Sb form a band edge, spin–orbit coupling mixes them, which can shrink the spread between polarisations.", "The onsets share the error of HSE06's gap. In our tests on 150 semiconductors to which it gave 1 to 4 eV, HSE06 missed the measured gap by 0.3 eV on average, and was up to about 1 eV too narrow in ionic ones.", "Coordinates of k are in the reciprocal axes of the conventional cell.", "The remaining notes are on the crystal's structure and ground state.", "A measured crystal that otherwise matches it is reported with a distortion to a lower symmetry, which the calculated one lacks."], "caution": "Some of these results are doubtful; see the notes after them.", "values": {"refractive_index_at_long_wavelengths": 3.13, "electronic_permittivity": 10.2, "refractive_index_at_589_nm": 4.43, "refractive_index_at_589_nm_by_polarisation": {"at 6° from c": 2.36, "nearly perpendicular to the bc plane": 5.03, "along b": 5.89}, "birefringence_at_long_wavelengths": 1.356, "birefringence_at_589_nm": 3.526, "abbe_number": null, "onset_of_direct_absorption_at_1_per_μm_eV": 1.29, "onset_above_band_gap_eV": 0.13, "onset_of_direct_absorption_at_10_per_μm_eV": 2.02, "direct_absorption_at_589_nm_per_μm": 21, "efficiency_of_an_ideal_solar_cell_0.5_μm_thick_by_direct_absorption_percent": 27.9}, "structure": {"cell": {"a": 13.394, "b": 4.036, "c": 9.561, "beta": 123.43}, "sites": [["Sr", "4i", 0.1021, 0, 0.3938], ["Sb", "4i", 0.3082, 0, 0.8553], ["O", "4i", 0.3137, 0, 0.6547], ["Se", "2a", 0, 0, 0], ["Se", "4i", 0.3686, 0, 0.2966]], "relaxed_in": "r²SCAN", "starting_structure": "a calculated one from the Alexandria database"}, "measured": ["The measured optical gap is 1.72 eV, at an unstated temperature, by diffuse reflectance, on a powder, for the crystal whose published structure has space group P2_1/c (Al Bacha et al., Chemistry of Materials, 2023).", "A measured optical gap includes the effect of vibrations, which usually narrow it, by as much as 1 eV in the widest gaps. The exciton's binding lowers it too, and only some calculations include that. It can lie above a calculated one where the gap is indirect or forbidden, or where it is read from a Tauc plot, which depends on the kind of transition that is assumed."], "ground_state": {"method": "r²SCAN", "program": "dft", "energy_above_hull_meV_per_atom": 0, "magnetic_order": "none"}, "notes_on_the_results": {"notes": ["Every transition is moved up by 0.22 eV, which makes the least direct gap 1.24 eV, as in HSE06. The band gap in HSE06 is 1.16 eV, and without phonons nothing is absorbed between the two.", "The transition across r²SCAN's least direct gap, at the zone-boundary point k = (1, 0, 0), is allowed: its Kane energy 2|p|²/m is 1.65 eV, as a mean over polarisations.", "Some polarisation reaches 1 per μm at 1.24 eV, and at 2.44 eV all of them do, a spread of 1.19 eV. The first polarisation lies nearly perpendicular to the bc plane and the last at 5° from c, 87° apart.", "Up to 8 eV, the mean ε₂, smoothed, has peaks of 15 at 2.7 eV, 5.5 at 5.3 eV and 5.6 at 7.6 eV.", "Light of 589 nm lies above the direct gap, so the index there is the real part of a complex one, which we haven't tested and which can change fast with the wavelength. The mean index doesn't rise from 656 nm to 486, where it is 3.91 and 3.83, so it has no Abbe number.", "The mean indices, the absorption, its onsets and the efficiency are from n and k averaged over the three principal polarisations, whose permittivities are the eigenvalues of the complex tensor. The electronic permittivity is the mean of those eigenvalues in the static limit, and so needn't be the mean index squared. At 589 nm the three polarisations have indices of 2.36, 5.03 and 5.89, and coefficients 4πk/λ of 0.48, 21 and 41 per μm. The onsets that are given for single polarisations are for linear ones, which needn't be these. Where the polarisations differ much, a real film or powder can be far from their mean, depending on its grains' size and orientation.", "Sunlight (AM1.5G) offers 41.9 mA/cm² above the band gap of 1.16 eV, of which a film 500 nm thick on a mirror, with no reflection at its front, absorbs 35.2 by direct transitions. With only the radiative loss of a perfect absorber with that gap, a film's efficiency would be 27.9%.", "Spin–orbit coupling, which is left out, narrows the least direct gap by 0.07 eV, and may move the onsets by as much.", "The remaining notes are on the crystal's structure and ground state.", "Without spin–orbit coupling, a narrow gap in r²SCAN of a compound of Sb, Te, Hg or Tl can be too wide as well as too narrow."]}, "run_times": {"this_property": ["HSE06 single point with band energies (9 atoms, 81 k-points, bands at 10 k-points): 31 s on 16 vCPUs (AMD EPYC).", "r²SCAN single point with independent-particle optics, 2 runs (9 atoms, 144 k-points): 21 s (1 k-point for the optics, 24 empty bands) and 15 min (51 empty bands) on 4 vCPUs (AMD EPYC).", "Together these used 68 vCPU-minutes."]}}